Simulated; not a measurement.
{"formula": "NH4TiOF3", "space_group": "Pma2", "property": "band gap", "method": {"name": "HSE06, without phonons or spin–orbit coupling, but for the values that name the coupling", "program": "dft"}, "notes": ["HSE06's band edges were sought on its k-mesh, at points where the ground state's bands lie at or near their edges, and where its own levels pointed to a narrower gap. So a place that symmetry doesn't fix is usually taken from those bands, and is only rough.", "Coordinates of k are in the reciprocal axes of the conventional cell."], "values": {"band_gap_eV": 4.56, "gap_type": "indirect, but nearly direct", "valence_top_at": "near k = (0.08, 0.5, 0)", "conduction_bottom_at": "Γ", "least_direct_gap_eV": 4.57, "least_direct_gap_at": "near k = (0.08, 0.5, 0)", "band_gap_with_spin_orbit_eV": 4.55}, "structure": {"cell": {"a": 7.245, "b": 6.237, "c": 3.904}, "sites": [["N", "2c", 0.25, 0.4238, 0], ["H", "2c", 0.25, 0.291, 0.1622], ["H", "2c", 0.25, 0.5604, 0.1455], ["H", "4d", 0.1369, 0.4195, 0.8425], ["Ti", "2a", 0, 0, 0.4992], ["O", "2c", 0.25, 0.07, 0.4602], ["F", "2a", 0, 0, 0.9923], ["F", "4d", 0.0534, 0.705, 0.52]], "relaxed_in": "r²SCAN+rVV10", "starting_structure": "a calculated one from the Open Quantum Materials Database"}, "ground_state": {"method": "r²SCAN+rVV10", "program": "dft", "energy_above_hull_meV_per_atom": 44, "band_gap_eV": 3.41, "magnetic_order": "none"}, "notes_on_the_results": {"notes": ["The gap with spin–orbit coupling is HSE06's, less the 0.01 eV that the coupling takes from the gap in r²SCAN on this structure."], "on_the_method": {"known_error": "In our tests on 35 oxides of early transition metals to which it gave over 4 eV, HSE06's gap was always wider than the measured one, mostly an edge of absorption, by 1.0 eV on average."}}, "run_times": {"this_property": ["HSE06 single point with band energies (20 atoms, 45 k-points, bands at 10 k-points): 26 s on 16 vCPUs (AMD EPYC).", "r²SCAN single point, 2 runs (20 atoms): 9 s (54 k-points) and 18 s (224 k-points) on 4 vCPUs (AMD EPYC).", "r²SCAN single point with band energies (20 atoms, 54 k-points, bands at 88 k-points): 8 s on 16 vCPUs (AMD EPYC).", "r²SCAN single point with band energies, 2 runs (20 atoms, 54 k-points, bands at 27 k-points): 11 s each on 4 vCPUs (AMD EPYC).", "r²SCAN+SOC single point with band energies (20 atoms, 54 k-points, with a search for the band edges over many further k-points): 27 s on 16 vCPUs (AMD EPYC).", "Together these used 20 vCPU-minutes.", "Of these, the runs added for a study of the band edges with spin–orbit coupling (methods run: r²SCAN, r²SCAN+SOC) used 13 vCPU-minutes.", "A calculation may also rest on runs that weren't added for it."]}}